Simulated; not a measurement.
{"formula": "Mg2RhIn3", "space_group": "Pmma", "property": "optical response and colour of a metal", "method": {"name": "r²SCAN", "program": "dft", "known_error": "In our tests on 21 metals, its reflectance near 633 nm missed the measured one by 4 percentage points in the median, but by 19 to 28 in copper, TiN and AuAl₂, and in an earlier test by 38 in VN."}, "notes": ["The spectrum is that of independent particles, without local fields or spin–orbit coupling. The free electrons' damping isn't calculated, but taken as 0.1 eV. The transitions between bands are smeared by 0.1 eV, and their lifetimes, which would smooth peaks and dips, are left out.", "A reflectance is a flat surface's at normal incidence, and the colour is that of its mirror reflection in daylight. They and ε are means over polarisations. The film is free-standing and has that mean ε, and the sunlight is AM1.5G. The sphere is far smaller than the wavelength, and a value for a range is a mean over photon energy. The dip is the lowest clear local minimum from 390 to 750 nm, and its place is only rough.", "The lowest plasmon is taken as the first energy at which ε₁ rises through zero with an ε₂ under 2, or under 5 if that zero is sharp. The strongest peak of energy loss can lie far higher. Over 8 eV ε₁ often grazes zero, so the plasmon can be many eV wide, and another zero could have counted. Its energy hasn't been tested against measurement."], "structure": {"cell": {"a": 9.045, "b": 3.82, "c": 7.307}, "sites": [["Mg", "2a", 0, 0, 0], ["Mg", "2e", 0.25, 0, 0.4301], ["Rh", "2e", 0.25, 0, 0.8033], ["In", "2f", 0.25, 0.5, 0.0846], ["In", "4j", 0.0555, 0.5, 0.686]], "relaxed_in": "r²SCAN", "starting_structure": "a guess, made by putting other elements into another crystal's structure, and relaxing or resizing it with learned potentials"}, "values": {"unscreened_plasma_energy_of_free_electrons_eV": 4.42, "least_unscreened_plasma_energy_over_polarisations_eV": 3.66, "polarisation_of_plasmon_and_onset": "along b", "lowest_plasmon_eV": 12.41, "interband_onset_eV": null, "reflectance_percent": {"450 nm": 62, "550 nm": 65, "633 nm": 64, "650 nm": 64}, "permittivity_at_633_nm": {"ε1": -5.3, "ε2": 33}, "dip_in_reflectance": {"wavelength_nm": 480, "reflectance_percent": 61}, "interband_ε2": {"0.5 eV": 50, "0.75 eV": 36, "1 eV": 31, "1.25 eV": 33, "1.5 eV": 32, "2 eV": 32, "3 eV": 17, "5 eV": 4.7}, "plasmonic_quality_−ε1/ε2_at_633_nm": 0.16, "colour_CIELAB": {"L*": 84, "a*": -1, "b*": 3, "C*": 3}, "sunlight_absorbed_by_an_opaque_piece_percent": 36, "daylight_through_a_10_nm_film_percent": 15, "width_of_hyperbolic_range_eV": 0.0, "absorption_of_a_small_sphere_in_water_um2_per_um3": {"400 to 700 nm": 12, "700 to 1350 nm": 4.2}, "mean_interband_ε2_from_800_to_2500_nm": 34}, "ground_state": {"method": "r²SCAN", "program": "dft", "energy_above_hull_meV_per_atom": 0, "magnetic_order": "none"}, "notes_on_the_results": {"notes": ["The free electrons' plasma energy is 4.42 eV (4.0 along a, 5.4 along b and 3.7 along c). The plasmon is given for light polarised along b, where the crystal conducts best. That polarisation's ε₁ first rises through zero at 1.29 eV, but with an ε₂ of 26 that is too damped to count as a plasmon. The lowest zero that is sharp, or has little loss, is the plasmon at 12.41 eV.", "For light polarised along b, the ε₂ of the transitions between bands is already over 1 at 0.3 eV, the lowest energy that is looked at, so no onset is given. A clear window, in which it stays under 1 just above the plasmon, is looked for only where the plasmon lies under 5 eV.", "At 633 nm, depending on the polarisation, it reflects 67% along a, 61% along b and 64% along c, a contrast of 6 points.", "The absorption of a small sphere of it in water has no strong, clear peak between 0.5 and 5 eV, but rises to 94 μm² per μm³ by 5 eV. The sphere's plasmon needs ε₁ near −3.5 and a small ε₂.", "From 0.67 eV to 1.28 eV, ε₁ is negative for one polarisation and positive for another, and that is the widest of several such stretches. But to count as hyperbolic it has to be larger in size than ε₂ in both, and no such range is 0.05 eV wide. Within that stretch it comes nearest at 0.96 eV, where ε is −9.4 + 37i along a, −13 + 23i along b and 16 + 42i along c."]}, "run_times": {"this_property": ["r²SCAN single point with independent-particle optics (12 atoms, 240 k-points, 120-point k-mesh for the optics, 160 bands, k·p interpolation between the k-points): 2.6 min on 4 vCPUs (AMD EPYC)."]}}